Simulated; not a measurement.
{"formula": "Cm2SiAt2", "space_group": "P-3m1", "property": "relaxed structure and formation energy", "method": {"name": "r²SCAN+rVV10", "program": "dft", "known_error": "On compounds of Pa to Cm in our tests, with or without rVV10, it missed over 50 measured formation enthalpies by 0.07 to 0.08 eV per atom and 147 volumes by 2.2% on average."}, "notes": ["DFT took every step of the relaxation. No distortion of lower symmetry was looked for, except any that an order of spins or orbitals brings, so the crystal may be unstable against one.", "The values with spin–orbit coupling rest on a further run, with no atom moved and the spins started along c. All the others leave it out. With Pa to Cm we haven't tested the coupling's effect on the formation energy against measurement, and it can differ much between functionals and between programs.", "The hull is built from a list of measured and predicted phases of these elements, in the same method. Most of those were relaxed by a learned potential and then loosely by DFT, which in a few left the potential's cell as it was.", "The density takes Cm's mass number as 247.", "The states at the Fermi level are averaged over about 0.1 eV.", "Nearly all the compounds of At and Cm from which the hull is built are copies of like elements' compounds, so a missing competing phase is likelier than usual.", "Spin–orbit coupling, left out unless a result names it, is strong in At. In our r²SCAN tests it raised four astatides' formation energies by 0.2 eV per At atom, lowered KAtF₄'s by as much, and narrowed the astatides' gaps by up to 0.9 eV."], "caution": "Some of these results are doubtful; see the notes after them.", "values": {"formation_energy_eV_per_atom": -1.027, "energy_above_hull_meV_per_atom": 0, "band_gap_eV": 0.0, "states_at_fermi_level_per_eV_per_atom": 0.11, "unenhanced_sommerfeld_coefficient_mJ_per_K2_per_mol_of_atoms": 0.27, "density_g_per_cm3": 8.92, "volume_Å3_per_atom": 35.06, "magnetic_order": "ferromagnetic", "kind_of_order_is_decided_in_this_method": false, "net_moment_μB_per_formula_unit": 14.0, "formation_energy_with_spin_orbit_eV_per_atom": -0.94, "band_gap_with_spin_orbit_eV": 0.0, "states_at_fermi_level_with_spin_orbit_per_eV_per_atom": 0.12, "dimensions_of_bonding": 2, "is_polar": false, "nearest_neighbours_Å": {"Cm–Si": 2.94, "Cm–At": 3.29}, "neighbours": {"Cm": "3 Si at 2.94 Å and 3 At at 3.29 Å", "Si": "6 Cm at 2.94 Å [octahedron, angles 86 to 94°]", "At": "3 Cm at 3.29 Å"}, "lowest_mixture_of_other_formulas": [{"formula": "Cm3SiAt3", "space_group": "I4_132", "share_of_atoms": 0.467, "formation_energy_eV_per_atom": -1.019, "structure_is_by_analogy": true}, {"formula": "CmSi", "space_group": "Cmcm", "share_of_atoms": 0.267, "formation_energy_eV_per_atom": -0.75, "structure_is_by_analogy": true}, {"formula": "CmAt3", "space_group": "Cmcm", "share_of_atoms": 0.267, "formation_energy_eV_per_atom": -1.251, "structure_is_by_analogy": true}], "energy_above_that_mixture_meV_per_atom": -18}, "structure": {"cell": {"a": 4.295, "c": 10.973}, "sites": [["Cm", "2d", "1/3", "2/3", 0.1438], ["Si", "1a", 0, 0, 0], ["At", "2d", "1/3", "2/3", 0.6598]], "relaxed_in": "r²SCAN+rVV10", "before_relaxation": {"source": "a guess, made by putting other elements into another crystal's structure, with its cell estimated from like compounds, by learned potentials and a fit to DFT's volumes", "space_group": "P-3m1", "cell": {"a": 4.259, "c": 11.259}, "sites": [["Cm", "2d", "1/3", "2/3", 0.1405], ["Si", "1a", 0, 0, 0], ["At", "2d", "1/3", "2/3", 0.679]]}}, "notes_on_the_results": {"notes": ["Another state ties with parallel spins, which are shown by convention.", "The strongest bonds, judged by their lengths, form layers, and the shortest contact between those is At–At at 4.29 Å.", "The formation energy is relative to antiferromagnetic distorted double hcp Cm, diamond Si and solid At₂ (a calculated form, as the solid has never been made).", "Another structure of this formula, one built by analogy with a form of Sm₂SiI₂, in space group R-3m, lies 1 meV per atom below the crystal, which counts as a tie, and has nearly the same volume.", "The relaxed crystal is itself among the listed phases, one built by analogy with a form of Gd₂SiI₂.", "Astatine and curium have no stable isotopes, so this crystal is radioactive.", "The magnetic order is undecided, since the lowest states are too close to rank with confidence.", "It has no gap, as the valence and conduction bands overlap, by at least 0.41 eV.", "With spin–orbit coupling it has no gap, as the valence and conduction bands, of both spins together, overlap by at least 0.68 eV. Without it there is none, as they overlap by at least 0.41 eV. The two overlaps come from different k-points, so a change in them needn't all be the coupling's.", "r²SCAN+rVV10 can choose the wrong magnetic order in a metal."]}, "run_times": {"relaxation_and_ground_state": ["r²SCAN+rVV10 single point, 4 runs (5 atoms, spin-polarised): from 36 s (256 k-points, light settings) to 55 s (54 k-points) on 4 vCPUs (Intel Xeon), summing to 3.1 min.", "r²SCAN+rVV10 single point, 7 runs (spin-polarised, light settings): from 18 s (10 atoms, 128 k-points) to 71 s (20 atoms, 64 k-points) on 16 vCPUs (Intel Xeon), summing to 4.2 min.", "r²SCAN+rVV10 relaxation, 5 runs (spin-polarised): from 88 s (10 atoms, 288 k-points, 2 steps) to 3.8 min (5 atoms, 243 k-points, 19 steps) on 16 vCPUs (Intel Xeon), summing to 13 min.", "r²SCAN+rVV10 single point with band energies, 4 runs (5 atoms, 576 k-points, spin-polarised): from 26 s (bands at 5 k-points) to 42 s (bands at 449 k-points) on 16 vCPUs (Intel Xeon), summing to 2.4 min.", "r²SCAN+rVV10 single point with density of states (5 atoms, 144 k-points, 1,152-point k-mesh for the density of states, spin-polarised): 21 s on 16 vCPUs (Intel Xeon).", "r²SCAN+rVV10+SOC single point with density of states (5 atoms, 144 k-points, 1,152-point k-mesh for the density of states): 3.7 min on 16 vCPUs (Intel Xeon).", "r²SCAN+rVV10+SOC single point with band energies (5 atoms, 144 k-points, bands at 12 k-points): 86 s on 16 vCPUs (Intel Xeon).", "Together these used 6.9 vCPU-hours."]}}